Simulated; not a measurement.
{"formula": "ZnZrNb2O8", "space_group": "P2", "property": "point defect", "of": {"defect": "Zr on Nb's site", "site": ["Nb", "1c", 0.5, 0.5244, 0]}, "method": {"name": "HSE06 supercell at one k-point, with the atoms held where r²SCAN left them after a search in PBEsol, and corrected for its size", "program": "VASP 6.6.1, with our DFT code for the band gap and the permittivities, and pydefect 0.10.1 for the correction"}, "notes": ["Charges from +1 to −1 were calculated, in a supercell of 96 atoms whose images lie 11.2 Å apart. There, at one mean-value k-point, away from Γ, VASP relaxed eleven defect structures with PBEsol, and then, with r²SCAN, the best at each charge that the defect held. A relaxation stops, often at its first step in the second functional, once it is predicted to gain under 4 meV more in the first or 8 meV in the second, and that gain is counted. One that runs out of steps may have up to 50 meV left. The size correction (after Kumagai and Oba) uses a static permittivity of 22 to 45 by axis. Of two sites it is on the one that is lowest at a charge of −1, by 0.07 eV in PBEsol. Its other charges were started only there, and on another site its levels may differ.", "Where Zr has a partly filled d or f shell, its levels are less sure, since its structures and spins come from semilocal functionals, and a hybrid too can misplace such a shell.", "Only the nearest neighbours are listed, so longer bonds may be left out.", "In such a compound of Nb, HSE06's gap may be too wide as well as too narrow, and the levels' depths err with it.", "The remaining notes are on the crystal's structure and ground state.", "In a wide-gap oxide of Ti, V, Nb, Ta, Mo or W, the gap in r²SCAN is typically 0 to 15% below the measured edge of absorption, by our tests."], "caution": "Some of these results are doubtful; see the notes after them.", "structure": {"cell": {"a": 4.822, "b": 5.733, "c": 5.06, "beta": 91.12}, "sites": [["Zn", "1a", 0, 0, 0], ["Zr", "1b", 0, 0.3766, 0.5], ["Nb", "1c", 0.5, 0.5244, 0], ["Nb", "1d", 0.5, 0.8899, 0.5], ["O", "2e", 0.233, 0.0843, 0.3406], ["O", "2e", 0.2424, 0.3191, 0.838], ["O", "2e", 0.2771, 0.5901, 0.3168], ["O", "2e", 0.285, 0.8039, 0.8114]], "relaxed_in": "r²SCAN", "starting_structure": "a calculated one from the Materials Project"}, "values": {"host_band_gap_eV": 4.86, "stable_charges": null, "transition_levels": [{"charges": "0/-1", "above_valence_band_eV": null, "below_conduction_band_eV": null}]}, "ground_state": {"method": "r²SCAN", "program": "our DFT code", "energy_above_hull_meV_per_atom": 17, "magnetic_order": "none"}, "notes_on_the_results": {"notes": ["VASP then ran HSE06 on three of the defect's structures and on the perfect cell, with the atoms held. Those are the states that were stable in r²SCAN or might become so, with any other spin that lay lowest in PBEsol but that neither of the two could hold, and the hybrid hasn't tested any other charge. The valence-band top is the perfect cell's highest level, moved by r²SCAN's step from its k-point to the true top, and the gap of 4.9 eV is HSE06's by our DFT code.", "The study in r²SCAN has these doubts. A hole traps itself beside it by 0.83 eV, and in the perfect crystal by 0.71 eV, so the defect hardly binds it, and the energy and levels at a charge of 0 aren't counted. The hybrid ran only on its structures, so a level beside a charge of 0 isn't settled here either.", "As the Fermi level rises through the gap, the defect's charge seems to go from 0 to −1. (0/−1) isn't settled, and came out 0.75 eV above the valence-band top and 4.11 eV below the conduction-band bottom. No positive state was found to be stable in the gap (but no starting structure put a second hole into the first one's distortion).", "Counting from the valence-band top, the study from r²SCAN's energies, in the same gap, has (0/−1) at 0.83 eV. That study's energy at a charge of 0 isn't plain r²SCAN's, whose self-interaction tends to spread a carrier. The trapped hole's energy is taken from its orbital, as calculated in the same structure without that carrier. Not all of that study's levels are settled.", "At a charge of −1, it has 6 O at 2.02 to 2.18 Å, where Nb had 6 O at 1.89 to 2.12 Å. At a charge of 0, with one unpaired electron and 76% of the atoms' spin on one O, it has 6 O at 1.97 to 2.29 Å, where Nb had 6 O at 1.89 to 2.12 Å.", "With self-interaction taken out, the study in r²SCAN traps a hole 0.83 eV from the valence-band top, at a charge of 0. Methods can differ by half an eV or more on such a carrier, even on one structure."], "on_the_method": {"known_error": "This sort of defect wasn't checked systematically, but donors' levels deeper than 0.1 eV were 0.3 eV from measured ones on average, and anion vacancies' 0.5 eV."}}, "run_times": {"this_property": ["Our DFT code, r²SCAN single point (12 atoms, 72 k-points): 16 s on 4 vCPUs (Intel Xeon Platinum 8259CL).", "Our DFT code, HSE06 single point with band energies (12 atoms, 40 k-points, bands at 6 k-points): 50 s on 16 vCPUs (AMD EPYC).", "Our DFT code, r²SCAN single point with band energies (12 atoms, 144 k-points, bands at 4 k-points): 14 s on 4 vCPUs (AMD EPYC).", "Our DFT code, r²SCAN DFPT Γ-point phonons, permittivity and Born charges with their ground state (12 atoms, 72 k-points, further k-points of its own for the field's response): 29 s on 16 vCPUs (AMD EPYC).", "pydefect, finite-size charge corrections, 20 runs: 2 to 3 s each on 4 vCPUs, summing to 51 s.", "Its runs, timed or not, include those on the perfect crystal, and the semilocal search for the defect's structures."]}}